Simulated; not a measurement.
{"material": "amorphous Ge₁₂Sb₁₁Te₅₀Se₂₇", "family": "selector and phase-change alloys", "design": {"base": "Te", "second": "Sb", "second_percent": 11, "third": "Se", "third_percent": 27, "fourth": "Ge", "fourth_percent": 12}, "nominal_atomic_percent": {"Ge": 12.0, "Sb": 11.0, "Se": 27.0, "Te": 50.0}, "method": "A learned potential (a NEP) cooled 6 melts of about 100 atoms (starting temperature 1200 K) at 0.7 K/ps, under 0.3 GPa, and another, PET-MAD, annealed them. r²SCAN+rVV10 then relaxed each glass's atoms and volume at 0 K. The melts were cooled under a load, which was chosen to bring six trial glasses near their measured densities. So fast a quench leaves more disorder than a real glass has, and the composition may really crystallise or unmix. The cells were relaxed in r²SCAN+rVV10 at one k-point, without spin, first by VASP and then more tightly by our DFT code, which moved a cell's atoms by up to 0.42 Å. The density, the neighbours, the spectrum and HSE06's levels are our DFT code's, of the cells as it left them. The moduli, the formation energy and any dielectric constant are VASP's, of the cells as VASP had left them. A cell counts as relaxed if no force is over 0.15 eV/Å. A learned potential proposes how the ions follow a strain or a field, and directions in which it slides are pinned. That can leave one cell's modulus a fifth too high. The moduli are Voigt's averages, an upper bound. Neighbours are counted within 0.4 Å of the sum of their covalent radii but not across four-membered rings, and their means are over the atoms. The mean bond length averages each kind of bond's median. The formation energy is from the elements' crystals and molecules, whose runs had their own cutoff and k-meshes, with no correction. The electrons' responses are plain r²SCAN's. The spectrum is our DFT code's, of independent electrons on a 2×2×2 mesh, with the empty bands raised by HSE06's shift. Tauc's line is fitted where α is 100,000 to 400,000 per cm. The index is at 1550 nm, from that spectrum alone. The index leaves out the defects' absorption, below the Tauc gap or under 0.25 eV in r²SCAN. From that cut up to the foot of the range of Tauc's fit, or to 0.2 eV above the cut if that is higher, ε₂ is capped by a curve of Tauc's form, (1 − cut/E)², which is scaled to meet the spectrum there, so that ε₂ falls to zero with no step. That shape is a choice. The index's standard error holds the cut and the cap still. A nearly gapless cell's index can be a fifth from the others'. In plain r²SCAN the mean gap of the cells is 0.53 eV at Γ, but 0.36 eV on the spectrum's mesh, so a gap at Γ can overstate a cell's band gap.", "check_against_measurements": {"summary": "Against measurements on chalcogenide films and glasses, this method's mean error, and its root-mean-square error in a change, were: density 3% low and 4% (32 cases, and 1 with no value); Young's modulus 14% low and 20% (32 cases); index 7% high and 11% (18 cases); dielectric constant κ 4% high and 24% (8 cases, and 2 with no value); Tauc gap 22% low and 29% (27 cases). Over amorphous materials of all sorts, they were 1% high and 2% for 50 bond lengths, and 1% high and 13% for 53 coordination numbers. Between like materials the Tauc gap did no better than predicting no change. There were too few cases to judge dielectric constant κ. No formation energy or thermal conductivity was compared. The check didn't have the cap on the spectrum, or our DFT code's relaxation, spectra and levels, so the errors with those are untested.", "properties": {"density": {"bar": "met", "least_change_taken_as_resolved": "10%"}, "Young's modulus": {"bar": "missed, with an error in a change of 20%, against a bar of 13% and 44% for predicting no change", "least_change_taken_as_resolved": "22%"}, "refractive index": {"bar": "missed, with an error in a change of 11%, against a bar of 3.5% and 22% for predicting no change", "least_change_taken_as_resolved": "13%"}, "mean bond length": {"bar": "missed, with an error in a change of 2.7% among films, against a bar of 2% and 22% for predicting no change", "least_change_taken_as_resolved": "4%"}, "mean coordination number": {"bar": "missed, with an error in a change of 13% (15% among films), against a bar of 10% and 69% for predicting no change", "least_change_taken_as_resolved": "17%"}}, "failed": {"Tauc gap, between like materials": "an error in a change of 29%, against a bar of 9% and 24% for predicting no change"}}, "density_g_per_cm3": {"mean": 5.271, "standard_error": 0.017, "cells": 6}, "youngs_modulus_gpa": null, "refractive_index": {"mean": 3.767, "standard_error": 0.044, "cells": 6}, "tauc_gap_ev": {"mean": 0.839, "standard_error": 0.031, "cells": 6}, "mean_coordination": {"mean": 2.485, "standard_error": 0.03, "cells": 6}, "mean_bond_length_angstrom": {"mean": 2.655, "standard_error": 0.006, "cells": 6}, "formation_energy_ev_per_atom": {"mean": -0.031, "standard_error": 0.002, "cells": 6}, "reuss_lower_bound_on_youngs_modulus_gpa": null, "neighbours": {"Ge": {"Se": {"number": 2.556, "median_distance_angstrom": 2.38}, "Te": {"number": 1.403, "median_distance_angstrom": 2.624}}, "Sb": {"Se": {"number": 1.591, "median_distance_angstrom": 2.631}, "Te": {"number": 1.545, "median_distance_angstrom": 2.865}}, "Se": {"Ge": {"number": 1.143, "median_distance_angstrom": 2.38}, "Sb": {"number": 0.652, "median_distance_angstrom": 2.631}, "Te": {"number": 0.211, "median_distance_angstrom": 2.589}}, "Te": {"Ge": {"number": 0.338, "median_distance_angstrom": 2.624}, "Sb": {"number": 0.341, "median_distance_angstrom": 2.865}, "Se": {"number": 0.114, "median_distance_angstrom": 2.589}, "Te": {"number": 1.445, "median_distance_angstrom": 2.826}}}, "spectrum": {"note": "Near and below the gap it includes the defect states that so fast a quench leaves. There one cell's transition can dominate, and so coarse a mesh can exaggerate it.", "photon_energy_ev": [0.3, 0.8, 1.3, 1.8, 2.3, 2.8, 3.3, 3.8], "epsilon_2": [0.0, 1.679, 4.85, 10.262, 12.946, 13.85, 12.783, 11.106]}, "each_cells_hse06_gap_between_levels_at_gamma_ev": [1.078, 0.335, 0.525, 1.094, 0.759, 0.946], "hse06_shift_of_the_spectrum_ev": 0.345, "each_cells_refractive_index": [3.729, 3.806, 3.798, 3.576, 3.908, 3.778], "notes_on_the_results": {"why_null": "Values of youngs_modulus_gpa and reuss_lower_bound_on_youngs_modulus_gpa that aren't known to be sound are left out.", "remarks": ["Cell 2 gave no response to a field. As VASP had left it, its gap in r²SCAN is under 0.25 eV, which is too narrow for a finite field.", "Cell 3 gave no response to a field. As VASP had left it, its gap in r²SCAN is under 0.25 eV, which is too narrow for a finite field.", "Cell 4 gave no response to a field. As VASP had left it, its electrons didn't converge along every axis, and its response is left out.", "HSE06's highest filled and lowest empty levels at Γ may be a defect's.", "HSE06's shift is how much further apart it puts the six levels on each side of the gap, on average, than r²SCAN does.", "Tauc's line is fitted to the cells' mean r²SCAN spectrum of independent electrons, raised by HSE06's shift, where α is 100,000 to 400,000 cm⁻¹.", "The cells that have a spectrum have a mean density of 5.271 g/cm³.", "The index depends on the place and the shape of its cut. With a linear ramp from 0.2 eV below the cut to 0.2 eV above it, in place of the cap, it would be 3.835."]}, "run_times": ["melt and quench on a learned NEP in LAMMPS, and an anneal on PET-MAD-S 1.6, 6 runs (96 to 102 atoms): 849 to 1,585 s each on 4 vCPUs (AMD EPYC).", "r²SCAN+rVV10 relaxation in our DFT code, 6 runs (96 to 102 atoms): 101 to 251 s each on 8 vCPUs (AMD EPYC, Intel Xeon).", "r²SCAN optical spectrum and HSE06 levels in our DFT code, 6 runs (96 to 102 atoms): 128 to 180 s each on 16 vCPUs (AMD EPYC)."]}